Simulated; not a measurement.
{"formula": "InIrSe3", "space_group": "R-3", "property": "surface energy and band edges", "of": {"face": "(0 1 -1 5)", "termination": "half a plane of InSe2, with Se at 0.92 Å beneath it as cut"}, "method": {"name": "r²SCAN+rVV10 on a slab", "program": "dft"}, "notes": ["The cut leaves half of one plane on each side, and a face that ends in a whole plane can have very different values.", "The cut breaks 9.2 In–Se (2.71 to 2.79 Å) and 2.6 Ir–Se (2.52 Å) bonds per nm², for the two new faces together.", "The slab is bare and stoichiometric. A learned potential (PET-OMat) chose its cut and starting positions, from which r²SCAN+rVV10 relaxed it, with its middle held.", "The values leave out spin–orbit coupling."], "caution": "Some of these results are doubtful; see the notes after them.", "values": {"surface_energy_J_per_m2": null, "ionisation_energy_eV": null, "electron_affinity_eV": null}, "structure": {"cell": {"a": 6.573, "c": 19.561}, "sites": [["In", "3a", 0, 0, 0], ["In", "3b", 0, 0, 0.5], ["Ir", "6c", 0, 0, 0.1743], ["Se", "18f", 0.0161, 0.3159, 0.9021]], "relaxed_in": "r²SCAN+rVV10", "starting_structure": "a calculated one from the Alexandria database", "slab": {"atoms": 120, "thickness_A": 19.3, "surface_cell": {"a": 11.97, "b": 13.15, "gamma": 105.9}}}, "ground_state": {"method": "r²SCAN+rVV10", "program": "dft", "energy_above_hull_meV_per_atom": 63, "magnetic_order": "none"}, "notes_on_the_results": {"notes": ["More than 3.5 Å below the face, neighbouring atoms move 0.5 Å against each other as the slab relaxes, so it may no longer be a piece of this crystal. So its figures are unreliable, and none is given as a value.", "The remaining notes are on the crystal's structure and ground state.", "In r²SCAN+rVV10, a gap as narrow as this crystal's is often half the real one, or less."], "on_the_method": {"known_error": "None applies, since it gives no value."}}, "run_times": {"this_property": ["The learned potential PET-OMat, first guess at the structure, which DFT may not use (10 atoms): 11 s on 4 vCPUs (AMD EPYC).", "The learned potential PET-OMat, screening and relaxations of candidate slabs, 3 runs (at most 128 atoms): from 97 s (1 face) to 7.5 min (13 faces) on 16 vCPUs (AMD EPYC), summing to 11 min.", "r²SCAN+rVV10 single point, 15 runs: from 19 s (40 atoms, 8 k-points, cell with vacuum) to 3.7 min (120 atoms, 9 k-points, cell with vacuum) on 16 vCPUs, summing to 20 min.", "r²SCAN+rVV10 single point, 3 runs: from 36 s (10 atoms, 150 k-points) to 57 s (10 atoms, 135 k-points) on 4 vCPUs (Intel Xeon), summing to 2.4 min.", "r²SCAN+rVV10 relaxation in a fixed cell, 10 runs (cell with vacuum): from 23 s (20 atoms, 36 k-points, 2 steps) to 11 min (120 atoms, 4 k-points, 13 steps) on 16 vCPUs, summing to 23 min.", "HSE06 single point with band energies (10 atoms, 4×4×4 k-mesh, bands at 1 k-point): 26 s on 16 vCPUs (AMD EPYC).", "HSE06 single point (10 atoms, 4×4×4 k-mesh): 55 s on 16 vCPUs (AMD EPYC).", "r²SCAN+rVV10 single point with band energies, 2 runs (10 atoms, bands at 1 k-point): 13 s (98 k-points) and 16 s (4×4×4 k-mesh) on 4 vCPUs (Intel Xeon).", "r²SCAN+rVV10 single point with band energies, 3 runs (cell with vacuum): from 4.3 min (60 atoms, 45 k-points, bands at 17 k-points) to 6.7 min (80 atoms, 9 k-points, bands at 14 k-points) on 16 vCPUs, summing to 15 min.", "HSE06 single point, 3 runs (cell with vacuum): from 67 s (20 atoms, 16 k-points) to 5.1 min (40 atoms, 8 k-points) on 16 vCPUs (AMD EPYC), summing to 8.7 min.", "Together these used 21 vCPU-hours.", "These runs were for 4 cuts of its faces together."]}}